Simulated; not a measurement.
{"formula": "Na4Y3InO8", "space_group": "R-3m", "property": "spin–orbit splittings at the band edges", "method": {"name": "r²SCAN with spin–orbit coupling", "program": "dft", "known_error": "In our tests on 11 semiconductors with no atom heavier than tellurium, r²SCAN's split-off energies were typically 5% under the measured ones (in Carrier and Wei, arXiv:cond-mat/0403409), while its gaps are usually too narrow, and its spin splittings have had only one test against measurement (Sakano et al., arXiv:1205.3005)."}, "notes": ["The bands, and so the gap, were made self-consistent with spin–orbit coupling, with no atom moved.", "The crystal has an inversion, which with time reversal keeps every level twofold, so no band's spins are split.", "The remaining notes are on the crystal's structure and ground state.", "The gap in r²SCAN is typically 20 to 30% too narrow, by our tests."], "structure": {"cell": {"a": 6.717, "c": 16.505}, "sites": [["Na", "3a", 0, 0, 0], ["Na", "9e", 0.5, 0, 0], ["Y", "9d", 0.5, 0, 0.5], ["In", "3b", 0, 0, 0.5], ["O", "6c", 0, 0, 0.2372], ["O", "18h", 0.164, 0.836, 0.5719]], "relaxed_in": "r²SCAN", "starting_structure": "a calculated one from the Alexandria database"}, "values": {"r²SCAN_gap_without_the_coupling_eV": 3.63, "r²SCAN_gap_with_the_coupling_eV": 3.62, "valence_top_at": "Γ", "conduction_bottom_at": "Γ", "valence_spin_splitting_meV": 0, "valence_spin_splitting_coefficient_α_eV_Å": 0, "conduction_spin_splitting_meV": 0, "conduction_spin_splitting_coefficient_α_eV_Å": 0}, "ground_state": {"method": "r²SCAN", "program": "dft", "energy_above_hull_meV_per_atom": 30, "magnetic_order": "none"}, "notes_on_the_results": {"notes": ["Without the coupling, neither edge is a threefold level that lies clear of the other bands, so no split-off energy is given."]}, "run_times": {"this_property": ["r²SCAN+SOC single point with band energies (16 atoms, 50 k-points, with a search for the band edges over many further k-points): 13 s on 16 vCPUs (Intel Xeon)."]}}